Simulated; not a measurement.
{"formula": "PaSn4S7", "space_group": "Cm", "property": "Mössbauer parameters", "of": {"nucleus": "119Sn"}, "method": {"name": "r²SCAN+rVV10", "program": "dft", "known_error": "In our tests its isomer shifts missed 27 measured ones by 0.12 mm/s on average, and its splittings were typically a quarter off, and too large for tin(II)."}, "notes": ["The parameters are for atoms at rest. Velocities are for the γ ray of 23.87 keV. The splitting has the sign of eQVzz, for the excited level's tabulated quadrupole moment Q of −132 mb (Stone, IAEA, INDC(NDS)-0833, 2021). A site's number counts its element's sites in the structure's order.", "The isomer shift is against CaSnO₃ or SnO₂, from the density at the nucleus by a straight line that is fitted to the measured shifts of 27 sites. How well it ranks similar crystals hasn't been tested.", "Spin–orbit coupling is left out, which can move the gradients at and beside Pa and Sn. In our tests it moved some heavy elements' by next to nothing, and Bi's in Bi₂Se₃ by over half.", "Where the asymmetry is near 1, the signs and Vzz's axis say little.", "The remaining notes are on the crystal's structure and ground state.", "Few compounds of Pa have been made, so a missing competing phase is likelier than usual."], "values": {"sites": {"Sn1": {"isomer_shift_mm_per_s": 2.52, "quadrupole_splitting_mm_per_s": 0.39, "Vzz_1e21_V_per_m2": -4.43, "asymmetry": 0.6, "Vzz_axis": "towards a neighbouring S"}, "Sn2": {"isomer_shift_mm_per_s": 3.67, "quadrupole_splitting_mm_per_s": 0.44, "Vzz_1e21_V_per_m2": -4.73, "asymmetry": 0.84, "Vzz_axis": "along a"}, "Sn3": {"isomer_shift_mm_per_s": 3.52, "quadrupole_splitting_mm_per_s": 1.02, "Vzz_1e21_V_per_m2": -12.3, "asymmetry": 0.17, "Vzz_axis": "at 35° to its shortest bond (to S)"}, "Sn4": {"isomer_shift_mm_per_s": 3.57, "quadrupole_splitting_mm_per_s": 1.16, "Vzz_1e21_V_per_m2": -13.9, "asymmetry": 0.02, "Vzz_axis": "at 14° to its shortest bond (to S)"}}, "mean_isomer_shift_mm_per_s": 3.32}, "structure": {"cell": {"a": 12.702, "b": 4.013, "c": 12.608, "beta": 105.88}, "sites": [["Pa", "2a", 0, 0, 0], ["Sn", "2a", 0.107, 0, 0.4117], ["Sn", "2a", 0.2419, 0, 0.8304], ["Sn", "2a", 0.4396, 0, 0.574], ["Sn", "2a", 0.7861, 0, 0.2507], ["S", "2a", 0.0894, 0, 0.6093], ["S", "2a", 0.1274, 0, 0.2025], ["S", "2a", 0.3793, 0, 0.0431], ["S", "2a", 0.453, 0, 0.3672], ["S", "2a", 0.6141, 0, 0.9544], ["S", "2a", 0.7532, 0, 0.4461], ["S", "2a", 0.8667, 0, 0.7946]], "relaxed_in": "r²SCAN+rVV10", "starting_structure": "a calculated one from the Alexandria database"}, "ground_state": {"method": "r²SCAN+rVV10", "program": "dft", "energy_above_hull_meV_per_atom": 67, "magnetic_order": "none"}, "notes_on_the_results": {"notes": ["By Löwdin's projections, Sn2's valence shell holds 1.84 s and 1.64 p electrons, of which the p orbital along the axis of Vzz holds 0.58 electrons, and the two across it 0.53 each on average; Sn3's valence shell holds 1.86 s and 1.67 p electrons, of which the p orbital along the axis of Vzz holds 0.65 electrons, and the two across it 0.51 each on average; Sn4's valence shell holds 1.85 s and 1.65 p electrons, of which the p orbital along the axis of Vzz holds 0.63 electrons, and the two across it 0.51 each on average. These counts move charge from anions to cations, so they compare only between sites with like neighbours, and to about 0.03 electron. In our tests an imbalance of under 0.2 electron followed the gradient poorly. In a few test crystals an s electron was worth about +3.6 mm/s of shift, and a p electron −0.4.", "The remaining notes are on the crystal's structure and ground state.", "The ground state's Fermi level lies about 0.3 eV above a gap of about 0.5 eV, with 1 electron between them for every 12 atoms."]}, "run_times": {"this_property": ["r²SCAN+rVV10 single point with electric field gradients, 2 runs (12 atoms): 45 s (288 k-points) and 84 s (735 k-points) on 16 vCPUs (Intel Xeon).", "r²SCAN+rVV10 single point (12 atoms, 288 k-points): 46 s on 16 vCPUs (Intel Xeon).", "Together these used 47 vCPU-minutes."]}}